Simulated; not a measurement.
{"formula": "LiSbOS", "space_group": "Pca2_1", "property": "electric field gradients and quadrupole couplings", "method": {"name": "r²SCAN+rVV10", "program": "dft", "known_error": "In our tests on 74 crystals, 83 quadrupole couplings of various elements lay typically 10% from the measured ones, and within 25% four times in five, though small ones can be far off."}, "notes": ["The gradients are for atoms at rest. Vzz is the tensor's principal value of largest size. A coupling is the size of eQVzz/h, for the isotope's tabulated quadrupole moment Q (Stone, IAEA, INDC(NDS)-0833, 2021).", "Spin–orbit coupling is left out, which can move the gradients at and beside Sb. In our tests it moved some heavy elements' by next to nothing, and Bi's in Bi₂Se₃ by over half.", "The remaining notes are on the crystal's structure and ground state.", "The gap in r²SCAN+rVV10 is typically 20 to 30% too narrow, by our tests."], "values": {"sites": {"Li": {"Vzz_1e21_V_per_m2": 0.31, "asymmetry": 0.1, "isotope": "7Li", "quadrupole_coupling_size_MHz": 0.302, "highest_NQR_line_MHz": 0.151}, "Sb": {"Vzz_1e21_V_per_m2": -33.9, "asymmetry": 0.42, "Vzz_axis": "at 33° to its shortest bond (to O)", "isotope": "121Sb", "quadrupole_coupling_size_MHz": 446, "highest_NQR_line_MHz": 129}, "O": {"Vzz_1e21_V_per_m2": 8.44, "asymmetry": 0.13, "isotope": "17O", "quadrupole_coupling_size_MHz": 5.22, "highest_NQR_line_MHz": 1.56}, "S": {"Vzz_1e21_V_per_m2": -13.0, "asymmetry": 0.42, "isotope": "33S", "quadrupole_coupling_size_MHz": 21.8, "highest_NQR_line_MHz": 11.2}}}, "structure": {"cell": {"a": 5.817, "b": 9.221, "c": 5.526}, "sites": [["Li", "4a", 0.1295, 0.041, 0], ["Sb", "4a", 0.0023, 0.7041, 0.1203], ["O", "4a", 0.0754, 0.0945, 0.6556], ["S", "4a", 0.073, 0.7163, 0.6642]], "relaxed_in": "r²SCAN+rVV10", "starting_structure": "a calculated one from the Open Quantum Materials Database"}, "ground_state": {"method": "r²SCAN+rVV10", "program": "dft", "energy_above_hull_meV_per_atom": 38, "magnetic_order": "none"}, "notes_on_the_results": {"notes": ["By Löwdin's projections, Sb's p orbital along the axis of Vzz holds 0.88 electrons, and the two across it 0.70 each on average. These counts move charge from anions to cations, so they compare only between sites with like neighbours, and to about 0.03 electron. In our tests an imbalance of under 0.2 electron followed the gradient poorly."]}, "run_times": {"this_property": ["r²SCAN+rVV10 single point with electric field gradients (16 atoms, 120 k-points): 42 s on 4 vCPUs (Intel Xeon).", "r²SCAN+rVV10 single point (16 atoms, 120 k-points): 57 s on 4 vCPUs (Intel Xeon).", "Together these used 6.6 vCPU-minutes."]}}